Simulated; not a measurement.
{"formula": "Eu2Cu5Al5", "space_group": "Pmmm", "property": "electric field gradients and quadrupole couplings", "method": {"name": "r²SCAN", "program": "dft", "known_error": "In our tests on 74 crystals, none a known magnet or with a U, 83 quadrupole couplings lay typically 10% from the measured ones, but small ones can be far off, and in four salts with nearly degenerate d orbitals Fe's Mössbauer splittings were mostly 1.6 to 3 times too large."}, "notes": ["The gradients are for atoms at rest. Vzz is the tensor's principal value of largest size. A coupling is the size of eQVzz/h, for the isotope's tabulated quadrupole moment Q (Stone, IAEA, INDC(NDS)-0833, 2021). A site's number counts its element's sites in the structure's order.", "Spin–orbit coupling is left out, which can move the gradients at and beside Eu. In our tests it moved some heavy elements' by next to nothing, and Bi's in Bi₂Se₃ by over half.", "We haven't compared a gradient at Eu with measurement, so the known error doesn't cover it.", "The gradients are those of the magnetic state, whose order, uneven filling of the orbitals or slight distortion can give a site a gradient or an asymmetry that the structure's symmetry forbids. Where it makes a site's atoms differ, the largest is given. An NQR line leaves out the hyperfine field of that order, which would split it.", "The remaining notes are on the crystal's structure and ground state.", "r²SCAN puts Eu's filled 4f levels too high, which narrows the gap of a compound of divalent Eu or closes it, and its volume can be 5% too small. It also binds trivalent Eu too weakly, by about 0.6 eV for each Eu atom beyond its usual error, in our test against measurement.", "r²SCAN can choose the wrong magnetic order in a metal."], "structure": {"cell": {"a": 4.117, "b": 5.361, "c": 9.131}, "sites": [["Eu", "1a", 0, 0, 0], ["Eu", "1g", 0, 0.5, 0.5], ["Cu", "1d", 0.5, 0, 0.5], ["Cu", "2q", 0, 0, 0.3376], ["Cu", "2r", 0, 0.5, 0.1668], ["Al", "1f", 0.5, 0.5, 0], ["Al", "4v", 0.5, 0.249, 0.2602]], "relaxed_in": "r²SCAN", "starting_structure": "a guess, made by putting other elements into another crystal's structure, and relaxing or resizing it with learned potentials"}, "values": {"sites": {"Eu1": {"Vzz_1e21_V_per_m2": 6.67, "asymmetry": 0.05, "isotope": "151Eu", "quadrupole_coupling_size_MHz": 146, "highest_NQR_line_MHz": 43.7}, "Eu2": {"Vzz_1e21_V_per_m2": 5.49, "asymmetry": 0.08, "isotope": "151Eu", "quadrupole_coupling_size_MHz": 120, "highest_NQR_line_MHz": 35.9}, "Cu1": {"Vzz_1e21_V_per_m2": -3.39, "asymmetry": 0.04, "Vzz_axis": "along a", "isotope": "63Cu", "quadrupole_coupling_size_MHz": 18.1, "highest_NQR_line_MHz": 9.03}, "Cu2": {"Vzz_1e21_V_per_m2": -2.53, "asymmetry": 0.76, "Vzz_axis": "along a", "isotope": "63Cu", "quadrupole_coupling_size_MHz": 13.4, "highest_NQR_line_MHz": 7.33}, "Cu3": {"Vzz_1e21_V_per_m2": -1.28, "asymmetry": 0.37, "Vzz_axis": "along a", "isotope": "63Cu", "quadrupole_coupling_size_MHz": 6.81, "highest_NQR_line_MHz": 3.48}, "Al1": {"Vzz_1e21_V_per_m2": -1.13, "asymmetry": 0.01, "isotope": "27Al", "quadrupole_coupling_size_MHz": 3.99, "highest_NQR_line_MHz": 1.2}, "Al2": {"Vzz_1e21_V_per_m2": -0.81, "asymmetry": 0.26, "isotope": "27Al", "quadrupole_coupling_size_MHz": 2.85, "highest_NQR_line_MHz": 0.846}}}, "ground_state": {"method": "r²SCAN", "program": "dft", "energy_above_hull_meV_per_atom": 0, "magnetic_order": "antiferromagnetic"}, "notes_on_the_results": {"notes": ["By Löwdin's projections, Cu1's d orbitals hold 9.72 electrons, and dxy + dx²−y² − (dxz + dyz)/2 − dz² is −0.03, with z along the axis of Vzz; Cu2's d orbitals hold 9.72 electrons, and dxy + dx²−y² − (dxz + dyz)/2 − dz² is +0.04, with z along the axis of Vzz; Cu3's d orbitals hold 9.71 electrons, and dxy + dx²−y² − (dxz + dyz)/2 − dz² is +0.05, with z along the axis of Vzz. These counts move charge from anions to cations, so they compare only between sites with like neighbours, and to about 0.03 electron. A positive imbalance makes Vzz more positive, but uneven p orbitals, which aren't counted, often outweigh it.", "At Eu1, Eu2, Al1 and Al2, a coarser mesh of k-points may change the gradient by up to a quarter, or by 0.04 × 10²¹ V/m² where it is small."]}, "run_times": {"this_property": ["r²SCAN single point with electric field gradients, 2 runs (24 atoms, spin-polarised): 73 s (224 k-points) and 2.0 min (480 k-points) on 16 vCPUs (Intel Xeon).", "r²SCAN single point (24 atoms, 224 k-points, spin-polarised): 94 s on 16 vCPUs (Intel Xeon).", "Together these used 76 vCPU-minutes."]}}